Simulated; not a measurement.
{"material": "amorphous C₅₆H₂₁Si₁₈N₅ at 2.207 g/cm³", "family": "covalent amorphous films", "design": {"base": "C", "second": "N", "second_percent": 5, "third": "Si", "third_percent": 18, "fourth": "H", "fourth_percent": 21, "packing": 82}, "nominal_atomic_percent": {"C": 56.0, "H": 21.0, "N": 5.0, "Si": 18.0}, "method": "One cell of this glass, which learned potentials quenched from the melt and DFT then relaxed. One cell's values scatter about the glass's. Springs hindered gas molecules from forming while it was hot, and where there is Si they also hinder any O from bonding to C or H. The density is an input. So fast a quench leaves far more dangling bonds than a real film has, and the composition may really crystallise or unmix. VASP then calculated the cells in r²SCAN+rVV10 at one k-point, without spin. A cell counts as relaxed if no force is over 0.15 eV/Å. A learned potential proposes how the ions follow a strain or a field, and directions in which it slides are pinned. That can leave one cell's modulus a fifth too high. The moduli are Voigt's averages, an upper bound. Neighbours are counted within 0.4 Å of the sum of their covalent radii but not across four-membered rings, and their means are over the atoms other than hydrogen. The mean bond length averages each kind of bond's median, and leaves out bonds to hydrogen. The formation energy is from the elements' crystals and molecules, whose runs had their own cutoff and k-meshes, with no correction. The electrons' responses are plain r²SCAN's. The spectrum is of independent electrons on a finer mesh, with the empty bands raised by HSE06's shift. The index is at 633 nm, from ε∞ in a finite field, with that spectrum's dispersion. A defect's absorption can pull a cell's index below √ε∞.", "check_against_measurements": {"summary": "Against measurements on deposited films, at their measured densities, this method's mean error, and its root-mean-square error in a change, were: Young's modulus 15% high and 31% (9 cases, and 4 with no value); index 31% high and 76% (10 cases, and 7 with no value); dielectric constant κ 4% low and 23% (13 cases, and 1 with no value). Over amorphous materials of all sorts, they were 1% high and 2% for 50 bond lengths, and 1% high and 13% for 53 coordination numbers. The index did no better than predicting no change. No formation energy or thermal conductivity was compared.", "properties": {"Young's modulus": {"bar": "missed, with an error in a change of 31%, against a bar of 22% and 143% for predicting no change", "least_change_taken_as_resolved": "37%"}, "dielectric constant κ": {"bar": "missed, with an error in a change of 23%, against a bar of 15% and 40% for predicting no change", "least_change_taken_as_resolved": "27%"}, "mean bond length": {"bar": "missed, with an error in a change of 2.7% among films, against a bar of 2% and 22% for predicting no change", "least_change_taken_as_resolved": "4%"}, "mean coordination number": {"bar": "missed, with an error in a change of 13% (15% among films), against a bar of 10% and 69% for predicting no change", "least_change_taken_as_resolved": "17%"}}, "failed": {"refractive index": "an error in a change of 76%, against a bar of 3.5% and 18% for predicting no change"}}, "atoms_in_the_cell": {"C": 65, "H": 25, "N": 5, "Si": 21}, "density_g_per_cm3": 2.207, "youngs_modulus_gpa": 155.055, "mean_coordination": 3.418, "mean_bond_length_angstrom": 1.678, "formation_energy_ev_per_atom": 0.187, "pressure_gpa": 1.743, "bulk_modulus_gpa": 100.1, "shear_modulus_gpa": 62.43, "hse06_gap_between_levels_at_gamma_ev": 0.812, "failures": ["It gave no response to a field. The electrons didn't reach self-consistency."], "structure_from_the_learned_potential": {"cubic_cell_side_angstrom": 10.332, "positions_angstrom": {"C": [[1.08, 3.729, 3.442], [5.581, 5.469, 4.052], [4.174, 5.982, 0.33], [4.328, 2.106, 3.413], [0.537, 7.898, 1.997], [7.035, 2.341, 2.728], [3.03, 9.589, 1.764], [7.934, 2.803, 6.18], [4.819, 10.245, 8.957], [9.084, 0.97, 4.949], [1.328, 4.457, 1.09], [1.98, 8.347, 5.532], [9.069, 8.726, 3.925], [5.558, 6.262, 2.821], [7.021, 8.3, 5.175], [5.503, 2.493, 6.962], [7.341, 1.882, 9.74], [5.85, 10.148, 6.275], [6.761, 2.063, 6.276], [9.451, 6.508, 4.957], [7.371, 3.343, 9.358], [9.795, 2.084, 9.595], [1.87, 5.611, 8.629], [9.136, 2.23, 5.596], [9.38, 4.537, 7.144], [2.128, 2.228, 1.824], [10.005, 9.623, 3.402], [6.204, 7.97, 7.385], [1.022, 2.625, 4.49], [10.11, 0.548, 4.052], [2.217, 0.644, 9.705], [3.359, 8.47, 0.855], [10.218, 5.582, 2.438], [0.811, 1.392, 3.707], [2.57, 6.915, 5.861], [10.163, 5.299, 4.892], [3.388, 7.06, 3.57], [3.535, 6.458, 4.826], [0.07, 5.08, 1.113], [8.275, 3.126, 2.412], [0.668, 9.199, 2.478], [8.552, 1.298, 9.831], [1.819, 10.045, 2.22], [6.211, 8.751, 6.236], [8.007, 4.15, 6.689], [7.969, 9.171, 4.696], [4.277, 6.936, 2.553], [6.508, 9.789, 0.988], [4.574, 5.481, 4.986], [7.962, 0.192, 5.136], [6.945, 4.94, 7.017], [4.022, 2.562, 4.609], [9.409, 5.206, 10.296], [10.072, 6.978, 2.661], [10.27, 2.999, 5.441], [6.826, 0.686, 5.835], [9.424, 7.359, 3.858], [1.616, 3.515, 2.176], [8.241, 8.067, 0.33], [10.194, 4.324, 5.926], [3.916, 7.257, 1.17], [1.642, 1.137, 2.576], [6.98, 8.773, 10.322], [2.397, 8.376, 8.309], [0.301, 4.879, 3.598]], "H": [[1.176, 7.544, 1.2], [9.405, 5.603, 7.369], [9.137, 2.732, 2.945], [1.095, 2.749, 7.976], [9.045, 6.866, 5.892], [8.651, 0.255, 10.102], [8.999, 8.804, 0.629], [10.297, 2.275, 0.228], [2.463, 7.568, 3.354], [7.353, 10.09, 1.609], [1.021, 8.216, 5.035], [8.126, 7.484, 1.26], [6.849, 2.431, 3.8], [3.822, 0.003, 1.802], [2.63, 8.84, 4.809], [8.538, 3.087, 1.36], [7.199, 1.274, 2.579], [3.912, 1.143, 3.139], [5.74, 9.409, 1.675], [8.185, 4.17, 2.716], [7.101, 7.24, 4.987], [6.424, 4.8, 4.203], [9.89, 10.33, 7.017], [6.437, 6.901, 2.657], [1.72, 6.215, 5.865]], "N": [[2.946, 0.661, 6.603], [0.444, 0.013, 7.503], [4.73, 1.889, 0.681], [3.015, 3.412, 9.532], [2.884, 3.577, 6.609]], "Si": [[3.169, 9.453, 9.577], [7.475, 4.847, 0.122], [2.616, 4.95, 10.22], [5.345, 2.779, 2.038], [3.049, 1.998, 0.211], [3.118, 6.762, 7.684], [4.608, 0.753, 7.263], [9.014, 6.889, 9.402], [4.947, 5.919, 8.922], [5.49, 5.024, 1.369], [5.997, 8.861, 8.892], [9.237, 3.778, 8.968], [2.602, 2.125, 5.649], [7.049, 6.462, 7.99], [2.163, 3.831, 8.094], [0.785, 1.039, 8.826], [1.917, 9.566, 6.947], [0.996, 7.228, 8.95], [5.84, 0.859, 10.244], [4.441, 3.805, 5.873], [5.973, 3.87, 8.177]]}}, "structure_relaxed_by_dft": {"cubic_cell_side_angstrom": 10.332, "positions_angstrom": {"C": [[1.144, 3.691, 3.435], [5.593, 5.554, 3.994], [4.205, 6.074, 0.153], [4.304, 2.122, 3.316], [0.462, 7.854, 2.057], [6.987, 2.499, 2.784], [2.882, 9.556, 1.673], [7.963, 2.725, 6.24], [4.846, 10.223, 9.039], [9.063, 0.909, 5.01], [1.362, 4.434, 1.053], [1.902, 8.355, 5.427], [9.039, 8.627, 4.062], [5.558, 6.33, 2.729], [7.122, 8.159, 5.576], [5.492, 2.494, 6.951], [7.331, 1.965, 9.735], [5.886, 9.999, 6.508], [6.769, 1.988, 6.342], [9.471, 6.372, 5.023], [7.36, 3.419, 9.334], [9.802, 2.088, 9.584], [1.804, 5.596, 8.541], [9.15, 2.143, 5.665], [9.454, 4.473, 7.135], [2.108, 2.186, 1.773], [9.902, 9.558, 3.441], [6.005, 7.632, 7.765], [0.952, 2.561, 4.414], [10.022, 0.506, 4.039], [2.225, 0.661, 9.622], [3.205, 8.44, 0.756], [10.276, 5.547, 2.476], [0.709, 1.355, 3.642], [2.482, 6.921, 5.721], [10.253, 5.231, 4.918], [3.344, 7.088, 3.458], [3.489, 6.489, 4.708], [0.122, 5.099, 1.127], [8.276, 3.185, 2.412], [0.554, 9.161, 2.5], [8.528, 1.345, 9.81], [1.687, 10.018, 2.17], [6.195, 8.589, 6.535], [8.09, 4.106, 6.698], [8.001, 9.049, 4.946], [4.25, 6.977, 2.437], [6.599, 9.927, 1.088], [4.566, 5.523, 4.902], [7.957, 0.087, 5.286], [7.082, 4.963, 6.997], [4.006, 2.533, 4.535], [9.459, 5.269, 10.302], [10.006, 6.923, 2.725], [10.306, 2.93, 5.449], [6.84, 0.575, 5.987], [9.396, 7.264, 3.942], [1.667, 3.505, 2.163], [8.33, 8.14, 0.441], [10.323, 4.226, 5.961], [3.888, 7.276, 1.066], [1.548, 1.109, 2.498], [7.061, 8.85, 0.119], [2.438, 8.371, 8.209], [0.394, 4.856, 3.618]], "H": [[1.118, 7.503, 1.272], [9.507, 5.541, 7.375], [9.038, 3.01, 3.17], [1.078, 2.719, 7.926], [9.07, 6.68, 5.977], [8.59, 0.283, 10.027], [9.081, 8.888, 0.742], [10.314, 2.26, 0.22], [2.408, 7.585, 3.235], [7.464, 0.006, 1.624], [0.917, 8.254, 4.976], [8.221, 7.535, 1.357], [6.734, 2.79, 3.814], [3.682, 10.301, 1.691], [2.525, 8.856, 4.677], [8.673, 2.839, 1.46], [7.102, 1.414, 2.849], [3.924, 1.149, 3.005], [5.903, 9.546, 1.855], [8.148, 4.272, 2.367], [7.21, 7.094, 5.4], [6.468, 4.922, 4.154], [9.858, 10.211, 7.061], [6.406, 7.023, 2.604], [1.632, 6.218, 5.687]], "N": [[2.983, 0.609, 6.582], [0.452, 0.033, 7.442], [4.722, 1.97, 0.635], [3.027, 3.421, 9.439], [2.868, 3.547, 6.532]], "Si": [[3.166, 9.467, 9.494], [7.467, 5.036, 10.291], [2.626, 4.974, 10.116], [5.322, 2.887, 1.983], [3.048, 2.013, 0.149], [2.97, 6.717, 7.528], [4.611, 0.717, 7.336], [9.209, 7.028, 9.492], [4.881, 6.106, 8.58], [5.518, 5.137, 1.244], [6.062, 8.862, 9.059], [9.271, 3.799, 8.977], [2.628, 2.055, 5.628], [7.395, 6.425, 8.092], [2.119, 3.834, 8.013], [0.781, 1.059, 8.767], [1.904, 9.543, 6.878], [1.167, 7.296, 9.14], [5.847, 0.909, 10.276], [4.417, 3.811, 5.769], [5.978, 3.962, 8.095]]}}, "run_times": ["melt and quenches on learned NEPs in LAMMPS, and an anneal on PET-MAD-S 1.6, 6 runs (114 to 116 atoms): 2,973 to 5,515 s each on 4 vCPUs (AMD EPYC, Intel Xeon).", "r²SCAN+rVV10 relaxation in VASP, 6 runs (114 to 116 atoms): 362 to 1,142 s each on 16 vCPUs (AMD EPYC, Intel Xeon).", "r²SCAN response to a field in VASP, 2 runs (116 atoms): 1,622 to 1,940 s each on 16 vCPUs (AMD EPYC, Intel Xeon).", "r²SCAN+rVV10 force constants in VASP, 2 runs (116 atoms): 712 to 819 s each on 16 vCPUs (AMD EPYC, Intel Xeon).", "r²SCAN+rVV10 elastic constants in VASP, 6 runs (114 to 116 atoms): 578 to 1,196 s each on 16 vCPUs (AMD EPYC, Intel Xeon).", "HSE06 levels in VASP, 4 runs (116 atoms): 74 to 97 s each on 16 vCPUs (AMD EPYC, Intel Xeon).", "r²SCAN optical spectrum in VASP, 4 runs (116 atoms): 315 to 481 s each on 16 vCPUs (AMD EPYC, Intel Xeon).", "r²SCAN response to a field in VASP, with no result, 2 runs: 4,586 to 7,652 s each on 16 vCPUs (AMD EPYC)."]}